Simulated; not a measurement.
{"formula": "Mg3Rh2AuIn3", "space_group": "P-62m", "property": "Mössbauer parameters", "of": {"nucleus": "197Au"}, "method": {"name": "r²SCAN", "program": "dft", "known_error": "Those of linear gold(I) were 11 to 38% too small, and those of square-planar gold(III) up to 1.9 mm/s off, most of all where the measured one is near zero."}, "notes": ["Spin–orbit coupling is left out, which can move the gradients at and beside Au and In. In our tests it moved some heavy elements' by next to nothing, and Bi's in Bi₂Se₃ by over half.", "The line was fitted to shifts from −1.47 to +2.45 mm/s, so one outside that range may be further off."], "structure": {"cell": {"a": 7.624, "c": 3.228}, "sites": [["Mg", "3f", 0.2853, 0, 0], ["Rh", "2c", "1/3", "2/3", 0], ["Au", "1b", 0, 0, 0.5], ["In", "3g", 0.6133, 0, 0.5]], "relaxed_in": "r²SCAN", "starting_structure": "a calculated one from the Alexandria database"}, "values": {"sites": {"Au": {"isomer_shift_mm_per_s": null, "quadrupole_splitting_mm_per_s": 2.18, "Vzz_1e21_V_per_m2": 20.6, "asymmetry": 0, "Vzz_axis": "along c"}}}, "ground_state": {"method": "r²SCAN", "program": "dft", "energy_above_hull_meV_per_atom": 58, "magnetic_order": "none"}, "notes_on_the_results": {"notes": ["The parameters are for atoms at rest. Velocities are for the γ ray of 77.3 keV. The splitting has the sign of eQVzz, for the ground level's tabulated quadrupole moment Q of +547 mb (Stone, IAEA, INDC(NDS)-0833, 2021).", "At Au the isomer shift comes out as +5.52 mm/s.", "By Löwdin's projections in the DFT code, Au's d orbitals hold 9.75 electrons, and dxy + dx²−y² − (dxz + dyz)/2 − dz² is −0.05, with z along the axis of Vzz. These counts move charge from anions to cations, so they compare only between sites with like neighbours, and to about 0.03 electron. A positive imbalance makes Vzz more positive, but uneven p orbitals, which aren't counted, often outweigh it.", "The isomer shift is against a source in Pt, from the density at the nucleus by a straight line that is fitted to the measured shifts of 12 sites. It misses those by nearly a fifth of their range, so the shift isn't given as a value."]}, "run_times": {"this_property": ["r²SCAN single point with electric field gradients (9 atoms, 3,025 k-points): 64 s on 4 vCPUs (Intel Xeon).", "r²SCAN single point with electric field gradients on a coarser k-mesh as a check (9 atoms, 1,620 k-points): 1.7 min on 4 vCPUs (Intel Xeon).", "r²SCAN single point (9 atoms, 735 k-points): 34 s on 4 vCPUs (AMD EPYC).", "Together these used 13 vCPU-minutes."]}}